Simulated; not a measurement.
{"property": "core-level binding energies and their shifts (XPS)", "surface": "AlN(10-10), with one NH₂ on each top Al and one H on each top N", "species": "HCl (hydrogen chloride), after a reaction on the surface. It is split into Cl (with no bond to the surface) and H (bonded to the surface's N). Within the adsorbate 1 Cl–H bond opened.", "structure_from": "r²SCAN+rVV10 in our DFT code relaxed it, after a search with a learned potential. That search was for the whole adsorbate and met this product on the way, so other products may lie lower, and the barrier to it wasn't calculated. In that functional it lies at -1.53 eV from the clean slab and the free adsorbate.", "series": ["Core levels of the products of the adsorption of the hydrides of Si, P, S and Cl on AlN(10-10), with one NH₂ on each top Al and one H on each top N, changing the element", "Core levels of the products of the adsorption of the hydrogen halides on AlN(10-10), with one NH₂ on each top Al and one H on each top N, changing the halogen", "Core levels of the products of the adsorption of HCl on AlN(10-10), changing how the surface is ended"], "slab": "The slab was cut from the bulk crystal, with 4 bilayers and the same ending on its back. That and the lowest 2 bilayers are held. The best arrangements from annealing with the learned potential PET-MAD-S were at most 0.01 eV lower in DFT. Here its cell has 48 Al, 60 N, 37 H and Cl in all, on 0.93 nm², which makes 1.08 of the added species per nm².", "definition": "A binding energy is the energy that takes one electron out of that atom's core shell, with the other electrons relaxed and the nuclei held, as in the main line of an X-ray photoelectron spectrum (XPS). It counts from the clean face's vacuum level, with the substrate's own lines held where they are on the clean face, as spectra are aligned in practice. A measured spectrum counts from the sample's Fermi level, and so lies several eV lower, so it's the distances between the lines here, the substrate's included, that compare with one. A shift is this line less the other, so that a positive one is a higher binding energy. Its initial-state part is the change in the depth of the shell's Kohn–Sham level without a hole, and its final-state part is the rest, which is negative where the hole is better screened. Satellites, multiplets and vibrations are left out.", "method": "Plane-wave PAW DFT in VASP 6.6.1, in r²SCAN, HSE06 and PBEsol, all on that one structure, with a cutoff of 450 eV, real-space projectors, Gaussian smearing of 0.05 eV, the Γ point, and the Coulomb kernel cut off across the vacuum. The PAW files are Al_GW, N_GW, H and Cl_GW. Each energy is the difference of two self-consistent total energies, with and without the hole (ΔSCF). The hole is spherical and has no spin, and the rest of the core is frozen. The runs have no spin. The electron leaves the slab. Our own classical correction turns the thin slab, with a hole in every cell, into a thick solid with one hole. It treats the hole as a charge in a layered dielectric (after Komsa and Pasquarello, Phys. Rev. Lett. 110, 095505, 2013), whose permittivity is the slab's own answer to a field in r²SCAN. With a hole the bands' fillings are held, with few or no empty bands, so VASP's warnings of too few bands and of their order are expected. The energy is minimised until a step gains under 3 meV, or for at most 16 steps (twice, if those still gain over 30), in PBEsol from the ground state's orbitals, and then in each other functional from the last one's. That aims at the state which grows out of the ground state, though where the hole pulls an empty level down, electrons can drift into it. Charges are Bader's, from critic2, and count the hole's own. They're only a rough guide to a shift, since a hole makes its atom's basin swell, and the border between two atoms of one element moves easily. So a species' gain of Bader electrons overstates what the hole draws from the slab, most of all where its atom is bonded to the surface. A bond here is a distance within about 0.4 Å of the sum of two covalent radii.", "scale": "The calculation gives only differences, so each functional is made to match one measured line of each element, which no shift depends on: Cl 2p3/2 at 207.39 eV in HCl gas (as given by Beach, 1985); N 1s at 405.52 eV in NH3 gas (as given by Jana and Herbert, 2023); Al 2p3/2 at 72.7 eV from the Fermi level in aluminium (as given by Preobrajenski et al., 2021), with HSE06 made to match r²SCAN on AlCl3 gas instead. ", "known_errors": "Our lab check was on OH, water and small molecules on oxides, half of them on TiO₂. r²SCAN missed 14 measured shifts between two lines of one element in one sample by 0.30 eV on average, or 11% of their mean size (HSE06 by 0.31 eV and PBEsol by 0.29 eV), and by 1.1 at most, and had the right sign in 14 of the 14 of 0.2 eV or more. It missed 4 distances between lines of unlike elements by 0.34 eV on average, or 0.16% (HSE06 by 0.26 eV and PBEsol by 0.53 eV), and by 0.5 at most. That met our own marks. It had no case like this one, with such a species on this sort of substrate, so these values' errors may be larger. The scale of Al is set in a metallic crystal, and carries over to other materials less well. On such scales r²SCAN's binding energies of gases were off from measurements by -0.1 to +0.1 eV for Sn, -1.2 to -0.3 eV for Ti, -1.1 to -0.3 eV for Cr, +0.3 to +0.4 eV for Fe and +0.2 to +0.9 eV for Co (at most 0.3%), and no other element was tested. A distance between such a line and another element's has that error too, and shifts between like compounds should be surer. On the molecules by which we chose the PAW files, r²SCAN's shifts differed on average from those of all-electron PySCF, whose whole core relaxes, by 0.09 eV for Cl (3%; 7 molecules; 0.03 eV in the final-state part alone), 0.04 eV for N (1%; 8 molecules; 0.02 eV in the final-state part alone) and 0.15 eV for Al (6%; 6 molecules; 0.09 eV in the final-state part alone). In tests on a few insulators and semiconductors, a line moved by 0.03 eV on average and 0.16 at most with the holes twice as far apart, at the same coverage (21 holes, in PBEsol); by 0.03 eV on average and 0.10 at most with a thicker slab (9 holes, in PBEsol); by 0.01 eV on average and 0.08 at most with a finer k-mesh (15 holes, in PBEsol); by 0.03 eV on average and 0.13 at most with a cutoff of 600 eV and exact projectors (9 holes, in r²SCAN). Between our thin slabs of one compound, the distance of the substrate's own lines from each other varies by up to about 0.4 eV (0.7 in SrTiO₃). No shift of a surface species from a free molecule was checked against measurements, and such a one also has the error of the face's vacuum level. The lines are for this coverage, and include the field of the species in the other cells. In three PBEsol tests outside metals, a quarter of the coverage moved a line by 0.14 to 0.37 eV, or 14 to 27% of the species' change to the vacuum level. A line also depends on its structure: bonds 0.02 Å shorter moved one molecule's Hf 4f by 0.22 eV.", "substrate": {"about": "Its own lines are of a hole on one atom near the clean slab's middle, which is only 6 Å under its outermost atoms, moved by their initial-state shifts to the mean of that element's atoms there.", "binding_energy_eV": {"Al 2p3/2": {"r²SCAN": 77.44, "HSE06": 77.36, "PBEsol": 77.21}, "N 1s": {"r²SCAN": 400.87, "HSE06": 400.94, "PBEsol": 400.94}}, "electronic_permittivity_in_the_slab's_middle_in_r²SCAN": 4.1, "change_of_the_vacuum_level_from_the_clean_face's_in_r²SCAN_eV": 0.96}, "lines": [{"line": "Cl 2p3/2", "atom": "Cl1", "which_is": "Cl (which has no bond to the surface)", "atoms_like_it_with_itself": 1, "hydrogen_bonds": ["accepted from N, 2.59 Å from the H", "accepted from N, 2.29 Å from the H", "accepted from N, 2.31 Å from the H", "accepted from N, 2.48 Å from the H", "accepted from N, 2.06 Å from the H"], "height_over_the_clean_face's_outermost_heavy_atom_ang": 1.1, "binding_energy_eV": {"r²SCAN": 201.3, "HSE06": 201.24, "PBEsol": 201.4}, "shifts": [{"from": "free HCl's Cl bonded to H", "eV": {"r²SCAN": -6.09, "HSE06": -6.15, "PBEsol": -5.99}, "initial-state_part_in_r²SCAN_eV": -3.56, "final-state_part_in_r²SCAN_eV": -2.53}], "in_r²SCAN": {"bader_charge_without_and_with_the_hole_e": [-0.78, 0.02], "species'_gain_of_bader_electrons_with_the_hole": 0.2, "correction_for_the_hole's_images_already_included_eV": 4.04}}, {"line": "N 1s", "atom": "N2", "which_is": "surface N bonded to 3 H and Al", "atoms_like_it_with_itself": 1, "bond_lengths_ang": {"H": [1.02, 1.05, 1.05], "Al": [1.93]}, "hydrogen_bonds": ["donated to N, 1.90 Å from the H", "donated to Cl, 2.06 Å from the H"], "height_over_the_clean_face's_outermost_heavy_atom_ang": 0.1, "binding_energy_eV": {"r²SCAN": 404.02, "HSE06": 404.07, "PBEsol": 403.87}, "shifts": [{"from": "the substrate's own line", "eV": {"r²SCAN": 3.16, "HSE06": 3.13, "PBEsol": 2.93}, "initial-state_part_in_r²SCAN_eV": 1.81, "final-state_part_in_r²SCAN_eV": 1.35}], "in_r²SCAN": {"bader_charge_without_and_with_the_hole_e": [-1.51, -1.43], "correction_for_the_hole's_images_already_included_eV": 3.88}}], "agreement_of_the_functionals": {"shifts_whose_sign_they_agree_on": 2, "shifts_whose_sign_they_disagree_on": 0, "their_mean_span": "0.20 eV, or 4% of the shifts' mean size"}, "clean_face's_top_atoms'_binding_energies_in_r²SCAN_eV": ["N bonded to 2 H and Al, 0.0 Å deep: 401.86", "N bonded to H and 3 Al, 1.8 Å deep: 401.85", "N bonded to 4 Al, 2.7 Å deep: 400.91"], "structure": {"about": "In Å, with z along the outward normal. The atoms with lines are numbered, and the rest of the species and the slab's nearest atoms follow.", "cell_ang": [[10.556, 0.0, 0.0], [-4.685, 8.773, 0.0], [0.0, 0.0, 25.0]], "atoms": ["Cl1 0.00 0.00 0.00", "N2 0.11 2.93 -1.01", "H -0.60 3.40 -0.46", "H 1.05 3.34 -0.79", "H 0.10 1.95 -0.66", "Al -0.22 3.19 -2.90", "H 1.05 0.59 -1.95", "H -1.99 1.01 -0.55", "H -2.72 7.33 -0.42", "H -1.54 -0.72 -1.95", "N 2.67 4.30 -1.05", "H -1.35 5.23 -2.05", "N -1.09 4.85 -2.97", "N 1.44 3.41 -3.76", "N -2.67 1.58 -1.06", "H -4.00 5.74 -0.81", "H 2.44 5.07 -0.44", "N 1.26 0.45 -2.95", "N -1.28 1.93 -3.77", "H -5.56 5.61 -0.44", "N -2.12 6.98 -1.17", "N -1.48 -1.02 -2.93", "Al 2.54 4.67 -2.85", "H -3.26 2.06 -0.39", "N -4.89 5.42 -1.17", "H 3.53 3.91 -0.68"]}, "run_times": ["the ground state of a slab in VASP, in PBEsol and then r²SCAN and then HSE06, with its answer to a field (146 atoms): 632 s on 16 vCPUs (Intel Xeon).", "a core hole of a slab in VASP, in PBEsol and then r²SCAN and then HSE06, 2 runs (146 atoms): 416 to 481 s each on 16 vCPUs (AMD EPYC)."]}